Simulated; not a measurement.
{"material": "amorphous Ge₄₃Se₅₇", "family": "selector and phase-change alloys", "design": {"base": "Ge", "second": "Se", "second_percent": 57, "third": null, "third_percent": 0, "fourth": null, "fourth_percent": 0}, "nominal_atomic_percent": {"Ge": 43.0, "Se": 57.0}, "method": "One cell of this glass, which learned potentials quenched from the melt and DFT then relaxed. One cell's values scatter about the glass's. The melts were cooled under a load, which was chosen to bring six trial glasses near their measured densities. So fast a quench leaves more disorder than a real glass has, and the composition may really crystallise or unmix. VASP then calculated the cells in r²SCAN+rVV10 at one k-point, without spin. A cell counts as relaxed if no force is over 0.15 eV/Å. A learned potential proposes how the ions follow a strain or a field, and directions in which it slides are pinned. That can leave one cell's modulus a fifth too high. The moduli are Voigt's averages, an upper bound. Neighbours are counted within 0.4 Å of the sum of their covalent radii but not across four-membered rings, and their means are over the atoms. The mean bond length averages each kind of bond's median. The formation energy is from the elements' crystals and molecules, whose runs had their own cutoff and k-meshes, with no correction. The electrons' responses are plain r²SCAN's. The spectrum is of independent electrons on a finer mesh, with the empty bands raised by HSE06's shift. Tauc's line is fitted where α is 100,000 to 400,000 per cm. The index is at 1550 nm, from that spectrum alone. The index leaves out the defects' absorption, below the Tauc gap or under 0.25 eV in r²SCAN. A nearly gapless cell's index can be a fifth from the others'.", "check_against_measurements": {"summary": "Against measurements on chalcogenide films and glasses, this method's mean error, and its root-mean-square error in a change, were: density 3% low and 4% (32 cases, and 1 with no value); Young's modulus 14% low and 20% (32 cases); index 7% high and 11% (18 cases); dielectric constant κ 4% high and 24% (8 cases, and 2 with no value); Tauc gap 22% low and 29% (27 cases). Over amorphous materials of all sorts, they were 1% high and 2% for 50 bond lengths, and 1% high and 13% for 53 coordination numbers. Between like materials the Tauc gap did no better than predicting no change. There were too few cases to judge dielectric constant κ. No formation energy or thermal conductivity was compared.", "properties": {"density": {"bar": "met", "least_change_taken_as_resolved": "10%"}, "Young's modulus": {"bar": "missed, with an error in a change of 20%, against a bar of 13% and 44% for predicting no change", "least_change_taken_as_resolved": "22%"}, "refractive index": {"bar": "missed, with an error in a change of 11%, against a bar of 3.5% and 22% for predicting no change", "least_change_taken_as_resolved": "13%"}, "mean bond length": {"bar": "missed, with an error in a change of 2.7% among films, against a bar of 2% and 22% for predicting no change", "least_change_taken_as_resolved": "4%"}, "mean coordination number": {"bar": "missed, with an error in a change of 13% (15% among films), against a bar of 10% and 69% for predicting no change", "least_change_taken_as_resolved": "17%"}}, "failed": {"Tauc gap, between like materials": "an error in a change of 29%, against a bar of 9% and 24% for predicting no change"}}, "atoms_in_the_cell": {"Ge": 43, "Se": 57}, "density_g_per_cm3": 4.654, "youngs_modulus_gpa": 27.719, "mean_coordination": 2.84, "mean_bond_length_angstrom": 2.469, "formation_energy_ev_per_atom": -0.162, "bulk_modulus_gpa": 19.884, "shear_modulus_gpa": 10.933, "failures": [], "structure_from_the_learned_potential": {"cubic_cell_side_angstrom": 13.95, "positions_angstrom": {"Ge": [[13.072, 3.908, 12.223], [9.916, 7.523, 1.154], [5.417, 3.86, 10.412], [7.096, 0.851, 12.143], [2.559, 12.11, 7.703], [13.775, 0.946, 11.708], [9.641, 6.166, 4.407], [13.099, 7.349, 0.195], [2.811, 6.521, 12.006], [4.02, 10.115, 7.461], [2.389, 3.269, 10.533], [10.995, 9.059, 8.297], [9.036, 11.896, 13.706], [3.016, 7.85, 4.317], [10.896, 2.248, 3.902], [13.151, 11.994, 8.283], [12.421, 11.012, 11.775], [3.079, 7.523, 1.409], [11.807, 4.367, 6.667], [8.767, 1.538, 0.804], [13.83, 6.951, 6.505], [7.453, 9.268, 8.195], [0.593, 8.647, 8.247], [8.01, 6.337, 9.729], [3.716, 0.737, 3.424], [2.638, 11.101, 2.403], [10.58, 13.16, 3.506], [0.106, 13.162, 3.786], [2.758, 9.906, 12.981], [4.417, 4.044, 3.063], [8.014, 9.364, 3.586], [6.88, 6.637, 2.283], [1.26, 13.455, 5.979], [6.031, 12.727, 7.336], [12.432, 0.878, 1.136], [9.006, 13.538, 7.079], [1.181, 4.441, 4.473], [6.05, 2.854, 6.014], [8.747, 3.098, 8.369], [5.363, 11.981, 13.929], [7.258, 0.245, 2.496], [4.62, 7.203, 9.256], [13.339, 8.646, 11.837]], "Se": [[7.854, 12.304, 8.82], [12.454, 11.617, 3.018], [5.312, 9.771, 9.51], [10.291, 1.273, 8.176], [1.768, 8.749, 11.129], [9.806, 4.769, 9.684], [13.68, 12.776, 12.805], [11.373, 6.904, 6.623], [7.529, 8.597, 1.107], [0.593, 7.03, 4.162], [11.7, 5.546, 13.125], [6.403, 5.794, 11.409], [7.051, 0.362, 5.844], [6.826, 2.156, 9.479], [5.722, 0.304, 0.474], [10.703, 10.279, 13.284], [0.699, 4.946, 10.709], [8.811, 5.328, 1.949], [10.795, 2.757, 1.409], [9.586, 0.089, 12.855], [2.913, 2.63, 2.009], [2.478, 1.45, 5.531], [6.477, 3.028, 3.542], [7.712, 2.993, 13.2], [2.081, 10.325, 4.484], [4.219, 13.588, 8.575], [0.377, 2.333, 13.646], [13.08, 10.162, 6.769], [11.287, 11.751, 9.768], [12.504, 7.691, 9.772], [3.628, 4.989, 5.06], [1.547, 1.113, 10.068], [5.63, 10.891, 5.89], [7.094, 11.098, 12.571], [10.403, 8.413, 3.449], [13.354, 1.542, 3.4], [1.448, 6.093, 0.134], [0.448, 4.627, 6.949], [8.305, 3.875, 6.215], [4.968, 10.868, 2.067], [1.236, 9.868, 0.843], [3.274, 7.93, 6.99], [3.721, 4.186, 8.756], [1.168, 11.793, 9.604], [11.818, 4.604, 4.166], [8.661, 11.967, 2.107], [1.853, 13.354, 2.067], [4.085, 3.075, 12.223], [11.856, 2.213, 11.05], [10.121, 12.011, 5.7], [4.96, 5.574, 1.258], [6.6, 6.602, 7.813], [6.684, 7.314, 4.483], [13.238, 0.138, 7.196], [3.488, 12.071, 12.455], [8.767, 8.489, 10.258], [4.453, 8.309, 13.351]]}}, "structure_relaxed_by_dft": {"cubic_cell_side_angstrom": 13.96, "positions_angstrom": {"Ge": [[13.075, 3.877, 12.245], [10.136, 7.591, 1.307], [5.493, 3.975, 10.336], [6.955, 0.855, 12.098], [2.329, 12.158, 7.836], [13.859, 0.839, 11.907], [9.842, 6.049, 4.55], [13.267, 7.282, 0.247], [2.883, 6.474, 11.987], [3.797, 10.216, 7.464], [2.418, 3.238, 10.525], [10.614, 9.174, 8.589], [9.141, 11.856, 13.583], [2.831, 8.008, 4.449], [10.888, 2.227, 3.794], [12.851, 11.898, 8.058], [12.614, 11.29, 11.73], [3.293, 7.479, 1.407], [11.967, 3.975, 6.515], [8.81, 1.516, 0.672], [13.683, 6.813, 6.65], [7.224, 9.29, 7.961], [0.312, 8.632, 8.339], [8.26, 6.339, 9.219], [3.817, 0.703, 3.576], [2.721, 11.126, 2.373], [10.611, 13.211, 3.422], [0.146, 13.172, 3.768], [2.837, 9.848, 12.947], [4.591, 4.094, 3.116], [8.108, 9.346, 3.714], [7.039, 6.677, 2.246], [1.176, 13.471, 6.014], [5.8, 12.848, 7.318], [12.478, 0.845, 1.032], [8.894, 13.495, 7.054], [1.237, 4.531, 4.399], [6.253, 3.082, 6.223], [8.996, 3.013, 8.658], [5.45, 11.913, 13.913], [7.399, 0.231, 2.408], [4.629, 7.227, 9.38], [13.332, 8.832, 12.059]], "Se": [[7.661, 12.212, 8.665], [12.489, 11.632, 3.005], [5.2, 9.895, 9.41], [10.222, 0.987, 8.387], [1.745, 8.694, 11.182], [10.153, 4.344, 10.129], [0.09, 12.796, 13.164], [11.302, 6.386, 6.878], [7.736, 8.68, 1.163], [0.433, 7.094, 4.299], [11.767, 5.525, 13.198], [6.522, 5.964, 11.102], [6.953, 0.464, 5.884], [6.816, 2.209, 9.419], [5.716, 0.235, 0.502], [10.94, 10.386, 13.371], [0.725, 4.925, 10.757], [8.953, 5.37, 1.89], [10.788, 2.753, 1.313], [9.478, 0.095, 12.701], [3.129, 2.596, 2.091], [2.426, 1.454, 5.561], [6.664, 3.181, 3.719], [7.643, 2.982, 13.177], [1.901, 10.455, 4.413], [4.036, 13.664, 8.655], [0.394, 2.413, 13.741], [13.152, 10.075, 6.591], [10.858, 11.599, 9.306], [12.256, 7.879, 10.056], [3.653, 5.144, 4.995], [1.576, 1.074, 10.155], [5.257, 11.114, 5.783], [7.158, 11.023, 12.529], [10.526, 8.37, 3.691], [13.376, 1.527, 3.338], [1.583, 6.036, 0.172], [0.566, 4.514, 6.902], [8.587, 3.886, 6.498], [5.039, 10.775, 2.041], [1.357, 9.867, 0.844], [2.894, 8.085, 7.047], [3.702, 4.203, 8.738], [0.738, 11.829, 9.623], [11.899, 4.556, 4.017], [8.69, 12.006, 1.98], [2.003, 13.415, 2.106], [4.18, 3.163, 12.17], [11.885, 2.149, 11.112], [10.029, 12.049, 5.568], [5.146, 5.54, 1.215], [6.236, 6.774, 7.607], [6.624, 7.37, 4.411], [13.057, 0.106, 7.051], [3.582, 12.019, 12.438], [8.551, 8.778, 10.101], [4.57, 8.271, 13.273]]}}, "run_times": ["melt and quench on a learned NEP in LAMMPS, and an anneal on PET-MAD-S 1.6, 6 runs (100 atoms): 814 to 898 s each on 4 vCPUs (Intel Xeon).", "r²SCAN+rVV10 relaxation in VASP, 6 runs (100 atoms): 328 to 1,260 s each on 16 vCPUs (AMD EPYC, Intel Xeon).", "r²SCAN response to a field in VASP, 4 runs (100 atoms): 1,115 to 2,307 s each on 16 vCPUs (AMD EPYC, Intel Xeon).", "r²SCAN+rVV10 force constants in VASP, 4 runs (100 atoms): 398 to 4,824 s each on 16 vCPUs (AMD EPYC, Intel Xeon).", "r²SCAN+rVV10 elastic constants in VASP, 6 runs (100 atoms): 654 to 1,059 s each on 16 vCPUs (AMD EPYC, Intel Xeon).", "HSE06 levels in VASP, 4 runs (100 atoms): 117 to 226 s each on 16 vCPUs (AMD EPYC, Intel Xeon).", "r²SCAN optical spectrum in VASP, 4 runs (100 atoms): 336 to 565 s each on 16 vCPUs (AMD EPYC, Intel Xeon)."]}